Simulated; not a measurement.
{"formula": "Sc3GaS6", "space_group": "Cmc2_1", "property": "refractive index and optical absorption", "method": {"name": "r²SCAN by independent particles, moved to HSE06's gap, without excitons, local fields, phonons or spin–orbit coupling", "program": "dft", "known_error": "In our tests on 54 crystals with direct gaps over 1.2 eV, it missed the refractive index measured below the gap by 3% on average, while Abbe numbers were about a quarter too high, and absorption near the edge was often only half the measured."}, "notes": ["The onsets share the error of HSE06's gap. In our tests on 150 semiconductors to which it gave 1 to 4 eV, HSE06 missed the measured gap by 0.3 eV on average, and was up to about 1 eV too narrow in ionic ones.", "Coordinates of k are in the reciprocal axes of the conventional cell.", "The remaining notes are on the crystal's structure and ground state.", "The gap in r²SCAN is typically 20 to 30% too narrow, by our tests."], "values": {"refractive_index_at_long_wavelengths": 2.65, "electronic_permittivity": 7.0, "refractive_index_at_589_nm": 2.85, "refractive_index_at_589_nm_by_polarisation": {"along a": 2.89, "along b": 2.82, "along c": 2.85}, "birefringence_at_long_wavelengths": 0.055, "birefringence_at_589_nm": 0.069, "abbe_number": null, "onset_of_direct_absorption_at_1_per_μm_eV": 2.82, "onset_above_band_gap_eV": 0.27, "onset_of_direct_absorption_at_10_per_μm_eV": 3.26, "direct_absorption_at_589_nm_per_μm": 0, "efficiency_of_an_ideal_solar_cell_0.5_μm_thick_by_direct_absorption_percent": 7.0}, "structure": {"cell": {"a": 10.172, "b": 12.707, "c": 6.168}, "sites": [["Sc", "4a", 0, 0.0947, 0], ["Sc", "8b", 0.185, 0.4024, 0.0979], ["Ga", "4a", 0, 0.2957, 0.6268], ["S", "4a", 0, 0.2833, 0.2634], ["S", "4a", 0, 0.4599, 0.7831], ["S", "8b", 0.1636, 0.0345, 0.2971], ["S", "8b", 0.1691, 0.2259, 0.819]], "relaxed_in": "r²SCAN", "starting_structure": "a calculated one from the Alexandria database"}, "ground_state": {"method": "r²SCAN", "program": "dft", "energy_above_hull_meV_per_atom": 75, "magnetic_order": "none"}, "notes_on_the_results": {"notes": ["Every transition is moved up by 0.69 eV, which makes the least direct gap 2.55 eV, as in HSE06. That is also its band gap.", "The transition across r²SCAN's least direct gap, at the zone-boundary point k = (0, 1, 0), is forbidden or nearly so: its Kane energy 2|p|²/m is under 0.01 eV. The first transition at that point whose mean Kane energy is 1 eV or more lies 0.85 eV higher.", "Some polarisation reaches 1 per μm at 2.72 eV, and at 2.92 eV all of them do, a spread of 0.21 eV. By axis, it is first reached at 2.72 eV along a, 2.92 eV along b and 2.91 eV along c.", "Up to 10 eV, the mean ε₂, smoothed by 0.1 eV, has a peak of 12 at 5.3 eV.", "The mean index rises by 0.2021 from 656 to 486 nm, for an Abbe number of 9.2, which doesn't count, since the crystal absorbs at or near those wavelengths.", "Sunlight (AM1.5G) offers 5.6 mA/cm² above the band gap of 2.55 eV, of which a film 500 nm thick on a mirror, with no reflection at its front, absorbs 3.4. With only the radiative loss of a perfect absorber with that gap, a film's efficiency would be 7.0%."]}, "run_times": {"this_property": ["HSE06 single point with band energies (20 atoms, 36 k-points, bands at 7 k-points): 87 s on 16 vCPUs (AMD EPYC).", "r²SCAN single point with independent-particle optics, 2 runs (20 atoms, 48 k-points): 40 s (1 k-point for the optics, 62 empty bands) and 24 min (107 empty bands, k·p interpolation between the k-points) on 4 vCPUs (AMD EPYC).", "Together these used 2.0 vCPU-hours."]}}